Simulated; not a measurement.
{"what": "the N 1s, Al 2p and O 1s XPS lines at a defect", "defect": "a vacancy of O", "passivant": "N", "place": "5.2 Å into the amorphous Al₂O₃ from interface 1, amorphous InGa₃Zn₂O₈ under amorphous Al₂O₃", "stack": "amorphous Al₂O₃ on amorphous InGa₃Zn₂O₈", "series": ["XPS lines: N, at the vacancy that O79 leaves in a stack of amorphous Al₂O₃ on amorphous InGa₃Zn₂O₈, and in stacks made from the same glass, by the channel's share of In among In and Ga"], "model": "The clean cell has 270 atoms and is 11.0 × 11.0 Å in the plane. It repeats 14 Å of amorphous InGa₃Zn₂O₈ and 11 Å of amorphous Al₂O₃, with no vacuum. The periodic stack has 14 Å of amorphous InGa₃Zn₂O₈ and 11 Å of amorphous Al₂O₃, with two abrupt interfaces and no hydrogen. Both glasses were melted and quenched together, with walls to keep their cations from mixing, on the learned potential NEP89, and then annealed on the learned potential PET-MAD, while a restraint kept the layers from polarising along the normal. This one was chosen from 8 that r²SCAN relaxed, by their energies, gaps, built-in fields and odd coordinations. It was quenched as InGaZnO₄, and Ga then replaced half of the In, evenly in depth and on the sites with fewer neighbours. r²SCAN aged it by keeping whichever of 1022 local disturbances lowered it, and relaxed its atoms and its period at a fixed area. The glass rearranged on that replacement, with atoms moving by up to 2.2 Å, so a site may have other neighbours than in the InGaZnO₄ stack. It is one model of many possible local structures.", "method": "XPS binding energies by ΔSCF in VASP 6.6.1, with plane waves to 420 eV and PAW potentials, in the screened hybrid HSE06, the meta-GGA r²SCAN and the GGA PBEsol, each self-consistent. A binding energy is the total energy with one core electron taken from one atom, less the ground state's, with the atoms held. The valence electrons relax about the hole. The hole is spherical and has no spin, and the other core electrons are frozen, so there are no multiplets, spin–orbit splittings, satellites or widths. The structures were relaxed beforehand in our DFT code's HSE06. The runs have the one k-point (¼, ¼, ¼). The electron leaves the cell, and the hole's periodic images are removed by this study's own solution of Komsa and Pasquarello's model, with the layers' calculated optical permittivities. That leaves a lone hole at its nearest interface, with the thick layer on each side going on for ever, and with any layer of under 8.5 Å between them as it is. No layer has free carriers. The defect has the lowest form that a search found near its site, from starts that were built by rule or proposed by learned potentials. It's named as it was built, and its bonds show what it became. Only a few of the added and near atoms have a hole. Most near ones were picked for a bond to an added atom or for the largest change of their potential in our DFT code, so they aren't typical. Each charge has the spin that a search for lower electronic states found in our DFT code, and keeps it with the hole. Of the charges that stayed at the defect, those given are up to three that HSE06 has lowest as the Fermi level crosses the upper half of the gap of amorphous InGa₃Zn₂O₈, with the one at its top, and the neutral one of a bare O vacancy. None under −4 was tried, and those over +4 only for some impurities and added protons. The defect's own images are removed by that model too, with static permittivities, and its cell is lined up with the clean stack at the far atoms. The PAW files are Al_GW, Ga_d, In_d, N, O and Zn. VASP's warning from BRMIX comes once, as a charged cell's run starts from neutral atoms' densities, and is harmless there. Where mixing didn't settle, a run went on by direct minimisation, and any error from FEXCP is that first try's.", "known_errors": "Against measurements, this study's HSE06 values (r²SCAN's at metals) were off on average by 0.32 eV (28.4%) in 55 shifts of atoms at interfaces or defects (with the right sign in 50 of the 51 of 0.3 eV or more), 0.33 eV (12.1%) in 16 shifts between layers (with the right sign in 16 of the 16 of 0.3 eV or more) and 0.42 eV (42% of a typical shift of 1 eV) in 38 lines counted from another element's or from a metal's Fermi level. Our marks are 25% with nine right signs in ten for each of the first two groups, and 0.5 eV for the third. By those, the first misses. Without GeO₂'s values, whose miss led us to change Ge's PAW file, the first group was 0.29 eV (26.6%) off, and the first misses. 49 more measured values have no calculated one. A measured peak's assignment to a bonding is itself often inferred, and some were measured on another shell, as Ga's and Ge's 3d. Of the shifts in the first two groups, O's 12 were 0.50 eV (32.1%) off. As a test of the frozen core, HSE06's shifts between gas molecules were set against all-electron ΔSCF in PySCF: N 1s was, on average over 5 shifts, 0.07 eV (2%) off; Al 2p was, on average over 2 shifts, 0.15 eV (12%) off; O 1s was, on average over 15 shifts, 0.02 eV (1%) off. In r²SCAN, a cell of twice the area moved six shifts in three clean stacks by up to 0.04 eV (4% of a shift of 1 eV), and a 4 × 4 mesh of k-points by up to 0.01. A shift between two layers includes this model's interface dipole. Its error can only be judged from the band offsets, which have the functional's own error too. Over this study's defects the size checks average 0.02, 0.03 and 0.07 eV at charges 0, ±1 and ±2 (about 9, 3 and 6% of the initial-state changes), though far-reaching forms have none. At ±3 and ±4, where few have one, the correction for the defect's images averages 0.4 eV (25%). No higher charge has one, so those are the least sure. ", "notes": ["With the defect in charge +5, the vacancy has moved or spread from the site that is named; O217 lies 1.8 Å from its own site in the clean stack; N271 lies 1.4 Å from the site of O79, on which it was put; 30 bonds beyond the defect's own atoms have formed or broken, so the changes include a rearrangement of the stack. ", "With the defect in charge 0, 5 bonds beyond the defect's own atoms have formed or broken, so the changes include a rearrangement of the stack.", "With the defect in charge −1, 6 bonds beyond the defect's own atoms have formed or broken, so the changes include a rearrangement of the stack.", "An unpaired electron splits the lines of the atoms that it lies on, and the values are of the mean.", "No value is given where it wasn't run, as r²SCAN's hole had drawn electrons into an empty level. That is so in HSE06 for N271 in charge +5 and N271 in charge 0.", "No value is given where the hole pulls an empty level under the filled ones, and draws electrons into it, which sudden photoemission need not do. That is so in r²SCAN and PBEsol for N271 in charge +5, O217 in charge +5 and N271 in charge 0.", "No value is given where a run didn't converge or gave no result. That is so in HSE06 for O217 in charge +5."], "conventions": "A shift is positive where the binding energy is higher, and counts from a layer's mean line in the clean stack: Al 2p and O 1s from that of the amorphous Al₂O₃ and O 1s from that of the amorphous InGa₃Zn₂O₈. A mean line is that of the layer's regular inner atoms, with their mean initial state and the mean screening of up to three of them. A shift's initial-state part is that of the core's Kohn–Sham level in the ground state, and its final-state part is the rest, which comes from how the hole is screened. Where both layers have an element, each atom's shift counts from the layer in which it lies. No shift between the two layers is given, since this model's interface dipole is probably far from a real stack's. Each binding energy is calculated as a difference from the same line in a gas, and put on an absolute scale by the measured N 1s at 405.56 eV in NH₃ (as given in Huang, J. Chem. Theory Comput., 20, 7990, 2024), Al 2p at 79.33 eV in Al(C₅H₇O₂)₃ (as given in Schaaf, Lawrence Berkeley Laboratory preprint LBL-4176, 1975, on an old scale that is probably about 0.2 eV low) and O 1s at 539.9 eV in H₂O (as given in Huang, J. Chem. Theory Comput., 20, 7990, 2024). A shift uses no measured value. The valence edge of amorphous InGa₃Zn₂O₈ is its bulk's, at the layer's middle in the clean stack, in each functional's own bands, and a crystal's includes spin–orbit coupling. Its distance from this cell's last filled level is our DFT code's, with r²SCAN's for PBEsol. A measurement from the Fermi level is higher by that level's height over the edge. An IAO charge is an atom's charge in our DFT code's intrinsic atomic orbitals, in HSE06, without the hole. Atoms keep their numbers in the clean stack. A depth counts from the plane that divides two layers, which an interface's own atoms can lie on either side of. Interface 1 is amorphous InGa₃Zn₂O₈ under amorphous Al₂O₃. Interface 2 is amorphous InGa₃Zn₂O₈ over amorphous Al₂O₃. Added atoms follow the last. A change is an atom's binding energy with the defect, less its own in the clean stack. Places in Å count from the defect's centre, with z across the layers. In the model of the images the defect is three Gaussian charges of either sign, at that centre and 4 Å above and below it, which add up to its own and are fitted to the far atoms' levels.", "mean_lines_of_the_clean_stack": [{"line": "O 1s", "layer": "amorphous InGa₃Zn₂O₈", "inner_atoms": 45, "of_which_a_hole_counts_in_the_mean": 3, "shift_eV": "the zero", "O 1s binding energy from the valence edge of amorphous InGa₃Zn₂O₈, eV": {"HSE06": 528.02, "r²SCAN": 528.86, "PBEsol": 529.22}, "standard_deviation_of_their_initial_state_shifts_in_PBEsol_eV": 0.39, "slope_of_the_layer's_initial_state_shifts_along_z_in_PBEsol_eV_per_nm": 0.11, "part of the line that is screening by the other layers, in the continuum model, eV": 0.03}, {"line": "Al 2p", "layer": "amorphous Al₂O₃", "inner_atoms": 24, "of_which_a_hole_counts_in_the_mean": 3, "shift_eV": "the zero", "Al 2p binding energy on a scale that puts the mean O 1s line of the amorphous Al₂O₃ at 531 eV, eV": {"HSE06": 74.55, "r²SCAN": 74.48, "PBEsol": 74.4}, "standard_deviation_of_their_initial_state_shifts_in_PBEsol_eV": 0.3, "slope_of_the_layer's_initial_state_shifts_along_z_in_PBEsol_eV_per_nm": -0.11, "part of the line that is screening by the other layers, in the continuum model, eV": -0.05}, {"line": "O 1s", "layer": "amorphous Al₂O₃", "inner_atoms": 39, "of_which_a_hole_counts_in_the_mean": 3, "shift_eV": "the zero", "standard_deviation_of_their_initial_state_shifts_in_PBEsol_eV": 0.45, "slope_of_the_layer's_initial_state_shifts_along_z_in_PBEsol_eV_per_nm": -0.11, "part of the line that is screening by the other layers, in the continuum model, eV": -0.04}], "the_same_atoms_in_the_clean_stack": [{"atom": "Al154", "place": "3.4 Å into the amorphous Al₂O₃ from interface 1", "bonds_angstrom": {"O79": 1.772, "O205": 1.78, "O215": 1.781, "O210": 1.882, "O98": 2.058}, "Al 2p shift, eV": {"HSE06": 0.29, "r²SCAN": 0.3, "PBEsol": 0.26}, "parts_of_PBEsol's_shift_eV": {"initial_state": 0.28, "final_state": -0.02}}, {"atom": "O217", "place": "5.3 Å into the amorphous Al₂O₃ from interface 2", "bonds_angstrom": {"Al174": 1.777, "Al161": 1.802, "Al151": 1.829}, "bond_angles_degrees": [107, 116, 137], "iao_charge": -0.89, "O 1s shift, eV": {"HSE06": -0.04, "r²SCAN": -0.05, "PBEsol": -0.04}, "parts_of_PBEsol's_shift_eV": {"initial_state": -0.1, "final_state": 0.06}}], "with_the_defect": [{"charge": "+5", "net_spin_moment_mu_B": 0, "Fermi levels at which our DFT code's HSE06 has it lowest of the charges that stayed at the defect, in eV over the valence edge of amorphous InGa₃Zn₂O₈ where that layer comes nearest, in a gap of 2.86 eV": [0.0], "place": "5.0 Å into the amorphous Al₂O₃ from interface 1", "new_bonds_angstrom": {"In26–O87": 2.39, "In27–O198": 2.36, "O71–N271": 1.19, "O73–Al161": 1.9, "O82–Al176": 2.0, "O97–Al187": 1.87, "O135–Al166": 1.87, "Al150–O262": 1.85, "Al154–N271": 1.98, "Al157–O230": 2.16, "Al158–O208": 1.86, "Al161–O236": 1.81, "Al174–O234": 1.82, "Al174–O236": 1.81, "O217–N271": 1.26}, "broken_bonds_angstrom": {"Ga5–O135": 3.43, "Ga9–O92": 2.69, "O71–Al145": 2.85, "O71–Al159": 4.09, "O71–Al161": 2.97, "O82–Al149": 2.73, "O89–Al143": 2.68, "O98–Al174": 3.37, "Al141–O219": 3.8, "Al146–O213": 2.79, "Al150–O219": 3.88, "Al150–O234": 2.86, "Al151–O217": 3.82, "Al158–O236": 3.32, "Al166–O208": 2.54, "Al174–O217": 2.98, "Al180–O230": 2.69, "Al187–O249": 3.02}, "atoms_with_a_hole": [{"atom": "N271", "which": "added", "place": "5.0 Å into the amorphous Al₂O₃ from interface 1", "bonds_angstrom": {"O71": 1.192, "O217": 1.265, "Al154": 1.976}, "bond_angles_degrees": [119, 120, 121], "iao_charge": 0.36}, {"atom": "Al154", "which": "bonded to the added N", "place": "3.2 Å into the amorphous Al₂O₃ from interface 1", "bonds_angstrom": {"O215": 1.763, "O205": 1.778, "O98": 1.852, "O210": 1.882, "N271": 1.976}, "iao_charge": 1.26, "Al 2p shift, eV": {"HSE06": 1.55, "r²SCAN": 1.49, "PBEsol": 1.33}, "parts_of_PBEsol's_shift_eV": {"initial_state": 1.44, "final_state": -0.11}, "change_eV": {"HSE06": 1.26, "r²SCAN": 1.19, "PBEsol": 1.07}, "parts_of_PBEsol's_change_eV": {"initial_state": 1.17, "final_state": -0.1}}, {"atom": "O217", "which": "bonded to the added N", "place": "5.4 Å into the amorphous Al₂O₃ from interface 2", "bonds_angstrom": {"N271": 1.265, "Al161": 1.943}, "bond_angles_degrees": [122], "iao_charge": -0.38}], "near_atoms_angstrom": {"N271": [0.0, 0.0, 0.0], "O71": [-1.19, -0.05, 0.03], "O217": [0.64, 0.34, 1.03], "Al154": [0.91, -0.12, -1.75], "O219": [-0.2, -2.15, 1.4], "O98": [0.3, 1.62, -1.98], "Al161": [-0.24, 1.06, 2.61], "O215": [-0.48, -0.59, -2.74], "O205": [1.79, -1.66, -1.77], "Al145": [-1.16, -2.89, 0.22], "O236": [0.02, 2.66, 1.81], "O255": [-1.85, 0.2, 2.67], "O210": [2.63, 0.63, -1.81], "Al156": [3.39, 0.6, 0.04], "O137": [-1.97, -2.66, -1.31], "O125": [-2.63, 2.25, 0.85], "Al174": [1.4, 3.22, 0.77]}, "PBEsol's initial-state changes of the near atoms' lines, with no hole, eV": {"O71 1s": 3.5, "O217 1s": 4.19, "Al154 2p": 1.17, "O219 1s": 0.69, "O98 1s": 0.44, "Al161 2p": 1.61, "O215 1s": 0.69, "O205 1s": 1.18, "Al145 2p": 1.15, "O236 1s": 3.57, "O255 1s": 1.82, "O210 1s": 1.56, "Al156 2p": 1.43, "O137 1s": 1.33, "O125 1s": 2.23, "Al174 2p": 1.71}}, {"charge": "0", "net_spin_moment_mu_B": 1, "hirshfeld_spins_in_dft's_HSE06": {"N271": 0.76}, "Fermi levels at which our DFT code's HSE06 has it lowest of the charges that stayed at the defect, in eV over the valence edge of amorphous InGa₃Zn₂O₈ where that layer comes nearest, in a gap of 2.86 eV": [1.79, 2.27], "place": "5.2 Å into the amorphous Al₂O₃ from interface 1", "new_bonds_angstrom": {"O97–Al187": 1.93, "Al154–N271": 1.84, "Al156–N271": 1.96, "Al161–N271": 1.92, "Al174–O236": 1.85}, "broken_bonds_angstrom": {"O98–Al174": 3.04, "Al146–O213": 2.53, "Al187–O249": 2.65}, "atoms_with_a_hole": [{"atom": "N271", "which": "added", "place": "5.2 Å into the amorphous Al₂O₃ from interface 1", "bonds_angstrom": {"Al154": 1.845, "Al161": 1.916, "Al156": 1.956}, "bond_angles_degrees": [94, 125, 137], "iao_charge": -0.75}, {"atom": "Al154", "which": "bonded to the added N", "place": "3.4 Å into the amorphous Al₂O₃ from interface 1", "bonds_angstrom": {"O215": 1.806, "O205": 1.837, "N271": 1.845, "O210": 1.906, "O98": 1.934}, "iao_charge": 1.26, "Al 2p shift, eV": {"HSE06": -0.52, "r²SCAN": -0.54, "PBEsol": -0.62}, "parts_of_PBEsol's_shift_eV": {"initial_state": -0.44, "final_state": -0.18}, "change_eV": {"HSE06": -0.81, "r²SCAN": -0.84, "PBEsol": -0.88}, "parts_of_PBEsol's_change_eV": {"initial_state": -0.71, "final_state": -0.17}}, {"atom": "O217", "which": "2.6 Å from the defect's centre", "place": "5.3 Å into the amorphous Al₂O₃ from interface 2", "bonds_angstrom": {"Al174": 1.791, "Al161": 1.819, "Al151": 1.821}, "bond_angles_degrees": [95, 119, 136], "iao_charge": -0.88, "O 1s shift, eV": {"HSE06": -0.13, "r²SCAN": -0.16, "PBEsol": -0.17}, "parts_of_PBEsol's_shift_eV": {"initial_state": -0.07, "final_state": -0.1}, "change_eV": {"HSE06": -0.08, "r²SCAN": -0.1, "PBEsol": -0.13}, "parts_of_PBEsol's_change_eV": {"initial_state": 0.03, "final_state": -0.16}}], "near_atoms_angstrom": {"N271": [0.0, 0.0, 0.0], "Al154": [-0.28, -0.03, -1.82], "Al161": [-1.38, 0.08], "Al156": [1.88, 0.51, -0.16], "O217": [-1.61, 1.82, 0.85], "O71": [-1.6, -1.73, 1.08], "O196": [1.42, 2.32, 0.2], "O210": [1.44, 0.67, -2.24], "O212": [2.34, 0.13, 1.56], "O205": [0.53, -1.62, -2.26], "O244": [-0.34, 0.35, 2.88], "Al174": [-0.18, 2.86, 0.59], "O98": [-0.83, 1.79, -2.17], "O228": [2.8, -1.05, -0.97], "Al165": [-0.34, 2.91], "O215": [-1.78, -0.43, -2.74], "O251": [0.74, -2.19, 2.81]}, "PBEsol's initial-state changes of the near atoms' lines, with no hole, eV": {"Al154 2p": -0.71, "Al161 2p": -0.53, "Al156 2p": -0.33, "O217 1s": 0.03, "O71 1s": -0.21, "O196 1s": 0.29, "O210 1s": -0.43, "O212 1s": -0.02, "O205 1s": -0.29, "O244 1s": 0.06, "Al174 2p": -0.09, "O98 1s": -0.79, "O228 1s": -0.14, "Al165 2p": 0.2, "O215 1s": -0.42, "O251 1s": 0.09}}, {"charge": "−1", "net_spin_moment_mu_B": 0, "Fermi levels at which our DFT code's HSE06 has it lowest of the charges that stayed at the defect, in eV over the valence edge of amorphous InGa₃Zn₂O₈ where that layer comes nearest, in a gap of 2.86 eV": [2.28, 2.86], "place": "5.4 Å into the amorphous Al₂O₃ from interface 1", "new_bonds_angstrom": {"O97–Al187": 1.82, "Al150–O236": 2.22, "Al154–N271": 1.84, "Al156–N271": 2.03, "Al161–N271": 2.04, "Al165–N271": 1.97, "Al170–O222": 2.09, "Al174–N271": 2.23}, "broken_bonds_angstrom": {"O97–Al165": 3.18, "Al165–O222": 3.37, "Al187–O249": 2.77}, "atoms_with_a_hole": [{"atom": "N271", "which": "added", "place": "5.4 Å into the amorphous Al₂O₃ from interface 1", "bonds_angstrom": {"Al154": 1.843, "Al165": 1.965, "Al156": 2.03, "Al161": 2.04, "Al174": 2.226}, "iao_charge": -1.11, "N 1s binding energy on a scale that puts the mean O 1s line of the amorphous Al₂O₃ at 531 eV, eV": {"HSE06": 396.26, "r²SCAN": 396.12, "PBEsol": 396.31}}, {"atom": "Al154", "which": "bonded to the added N", "place": "3.6 Å into the amorphous Al₂O₃ from interface 1", "bonds_angstrom": {"O205": 1.788, "O215": 1.803, "N271": 1.843, "O210": 1.926, "O98": 2.111}, "iao_charge": 1.25, "Al 2p shift, eV": {"HSE06": -0.24, "r²SCAN": -0.24, "PBEsol": -0.24}, "parts_of_PBEsol's_shift_eV": {"initial_state": -0.09, "final_state": -0.15}, "change_eV": {"HSE06": -0.54, "r²SCAN": -0.54, "PBEsol": -0.5}, "parts_of_PBEsol's_change_eV": {"initial_state": -0.37, "final_state": -0.13}}, {"atom": "O217", "which": "2.6 Å from the defect's centre", "place": "5.3 Å into the amorphous Al₂O₃ from interface 2", "bonds_angstrom": {"Al174": 1.778, "Al161": 1.802, "Al151": 1.814}, "bond_angles_degrees": [108, 116, 136], "iao_charge": -0.89, "O 1s shift, eV": {"HSE06": -0.44, "r²SCAN": -0.45, "PBEsol": -0.42}, "parts_of_PBEsol's_shift_eV": {"initial_state": -0.45, "final_state": 0.03}, "change_eV": {"HSE06": -0.4, "r²SCAN": -0.39, "PBEsol": -0.38}, "parts_of_PBEsol's_change_eV": {"initial_state": -0.34, "final_state": -0.04}}], "near_atoms_angstrom": {"N271": [0.0, 0.0, 0.0], "Al154": [-0.3, -0.27, -1.8], "Al165": [0.76, -0.57, 1.72], "Al156": [1.91, 0.53, -0.45], "Al161": [-1.67, 0.07], "Al174": [-0.35, 2.18, -0.3], "O217": [-1.76, 1.81, 0.73], "O212": [2.27, 0.21, 1.33], "O71": [-1.79, -1.78, 0.92], "O244": [-0.54, 0.27, 2.63], "O196": [1.4, 2.31, -0.25], "O210": [1.35, 0.56, -2.36], "O98": [-0.93, 1.73, -2.07], "O205": [0.48, -1.76, -2.38], "O228": [2.75, -1.09, -1.14], "O215": [-1.81, -0.5, -2.75], "O251": [0.59, -2.24, 2.5]}, "PBEsol's initial-state changes of the near atoms' lines, with no hole, eV": {"Al154 2p": -0.37, "Al165 2p": -0.51, "Al156 2p": -0.44, "Al161 2p": -0.55, "Al174 2p": -0.23, "O217 1s": -0.34, "O212 1s": 0.03, "O71 1s": -0.53, "O244 1s": -0.47, "O196 1s": -0.23, "O210 1s": -0.22, "O98 1s": -0.27, "O205 1s": -0.28, "O228 1s": -0.16, "O215 1s": -0.23, "O251 1s": 0.11}}], "agreement_of_the_functionals_on_the_changes": {"margin": 0.1, "all methods": {"on_each_atom's_sign": {"agree": 4, "disagree": 0, "too_close_to_tell": 1}, "on_each_pair's_order": {"agree": 10, "disagree": 0}}, "r²SCAN against HSE06": {"on_each_atom's_sign": {"agree": 4, "disagree": 0, "too_close_to_tell": 1}, "on_each_pair's_order": {"agree": 10, "disagree": 0}, "mean_difference": -0.022, "mean_absolute_difference_as_percent_of_the_mean_size": 4.2, "mean_absolute_difference_in_changes_between_atoms_as_percent_of_their_mean_size": 4.1}, "PBEsol against HSE06": {"on_each_atom's_sign": {"agree": 4, "disagree": 0, "too_close_to_tell": 1}, "on_each_pair's_order": {"agree": 10, "disagree": 0}, "mean_difference": -0.05, "mean_absolute_difference_as_percent_of_the_mean_size": 12.0, "mean_absolute_difference_in_changes_between_atoms_as_percent_of_their_mean_size": 12.0}}, "median minutes for one hole on 32 CPUs, with each functional starting from the last one's orbitals": {"PBEsol": 9.1, "r²SCAN": 6.0, "HSE06": 67.9}, "run_times": ["single points of the ground state in VASP, in PBEsol, then r²SCAN, then HSE06, 4 runs (270 atoms): 4,153 to 12,485 s each on 32 vCPUs (AMD EPYC, Intel Xeon).", "single points with a core hole in VASP, in PBEsol, then r²SCAN, then HSE06, 17 runs (270 atoms): 3,776 to 9,774 s each on 32 vCPUs (AMD EPYC, Intel Xeon).", "single points with a core hole in VASP, in PBEsol, then r²SCAN, 3 runs (270 atoms): 2,527 to 3,190 s each on 32 vCPUs (AMD EPYC, Intel Xeon)."]}